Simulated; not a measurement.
{"formula": "LaCu3Ru4O12", "space_group": "Im-3", "property": "magnetic ordering temperature, exchange couplings and magnons", "method": {"name": "r²SCAN linear response, with a classical Monte Carlo", "program": "The DFT code and UppASD 6.0.2"}, "notes": ["These values belong to the calculated collinear order, which may well not be the real one, and another order would have others.", "The spins are turned slightly, with all the electrons free to relax, and the energy is mapped on E = −Σ J e·e over pairs of unit vectors, so a positive J favours parallel spins.", "The Curie–Weiss temperature is much rougher than an ordering temperature, and can have the wrong sign where couplings compete.", "A coupling's neighbours are the number of such pairs that an atom of its first site has, on average.", "The remaining notes are on the crystal's structure and ground state.", "r²SCAN binds monovalent Cu in oxides too weakly against divalent Cu and the metal, by about 0.1 eV for each Cu atom in our test against measurement. So it makes Cu₂O unstable against CuO and Cu, though the real one is stable.", "Without a U, r²SCAN can turn an insulating oxide or halide with moments into a metal.", "r²SCAN can give a metal moments that are too large, or that the real one lacks, and can choose the wrong order."], "caution": "Some of these results are doubtful; see the notes after them.", "values": {"curie_temperature_K": 278, "mean_field_temperature_K": 415, "curie_weiss_temperature_K": 137, "model_keeps_the_order": true, "magnon_bandwidth_meV": 390, "spin_wave_stiffness_meV_Å2": 500, "exchange_stiffness_pJ_per_m": 3.8, "mean_spins_with_what_they_induce_μB": {"Cu": 0.57, "Ru": 1.43}, "chief_couplings": [{"pair": "Cu–Ru", "distance_Å": 3.23, "neighbours": 8, "spins": "opposed", "J_meV": -8.4}, {"pair": "Cu–Ru", "distance_Å": 6.19, "neighbours": 8, "spins": "opposed", "J_meV": -0.35}, {"pair": "Cu–Ru", "distance_Å": 6.19, "neighbours": 16, "spins": "opposed", "J_meV": 0.31}, {"pair": "Cu–Cu", "distance_Å": 3.74, "neighbours": 4, "spins": "parallel", "J_meV": -0.6}, {"pair": "Cu–Cu", "distance_Å": 6.47, "neighbours": 8, "spins": "parallel", "J_meV": 1.8}, {"pair": "Cu–Cu", "distance_Å": 7.47, "neighbours": 2, "spins": "parallel", "J_meV": 1.3}, {"pair": "Cu–Cu", "distance_Å": 7.47, "neighbours": 2, "spins": "parallel", "J_meV": 0.4}, {"pair": "Cu–Cu", "distance_Å": 7.47, "neighbours": 2, "spins": "parallel", "J_meV": 0.0}, {"pair": "Ru–Ru", "distance_Å": 3.74, "neighbours": 6, "spins": "parallel", "J_meV": 21.0}, {"pair": "Ru–Ru", "distance_Å": 5.28, "neighbours": 6, "spins": "parallel", "J_meV": -4.5}, {"pair": "Ru–Ru", "distance_Å": 5.28, "neighbours": 6, "spins": "parallel", "J_meV": -3.0}, {"pair": "Ru–Ru", "distance_Å": 6.47, "neighbours": 6, "spins": "parallel", "J_meV": -1.7}, {"pair": "Ru–Ru", "distance_Å": 6.47, "neighbours": 2, "spins": "parallel", "J_meV": 0.0}]}, "structure": {"cell": {"a": 7.471}, "sites": [["La", "2a", 0, 0, 0], ["Cu", "6b", 0, 0.5, 0.5], ["Ru", "8c", 0.25, 0.25, 0.25], ["O", "24g", 0, 0.1727, 0.3084]], "relaxed_in": "r²SCAN", "starting_structure": "a calculated one from the Materials Project"}, "measured": ["Measurements find no magnetic order (a Pauli paramagnet; quoted by Krimmel et al., Physical Review B, 2009)."], "ground_state": {"method": "r²SCAN", "program": "dft", "energy_above_hull_meV_per_atom": 9, "magnetic_order": "ferrimagnetic"}, "notes_on_the_results": {"notes": ["An oxide or a halide without a gap is often a false metal, whose couplings can be far from the real crystal's.", "In this calculation it is a metal.", "All of one atom's couplings add up to: Cu +75.3, Ru +123 meV. In such a sum each counts as positive where it favours this order. The model fades them out between 12 and 24 Å, and each sum is of the faded ones, though the chief couplings are given whole. In the model, parallel spins lie 54 meV per spin above this order, with the structure held.", "In the model this order is stable against every small turn, so no spiral, canting or other order lies lower.", "Pairs with the small moments of Cu carry 41% of the couplings. Such moments change their size as they turn, which the model leaves out, so the temperatures are rough. Couplings that oppose this order cancel 30% of those that favour it. The Monte Carlo's figure is sensitive to errors in that share. In a ferrimagnet the Curie–Weiss temperature describes only the susceptibility far above the transition, and says little about the transition itself.", "The magnons are from linear spin-wave theory without anisotropy. The higher magnons would be broadened by the electrons' spin flips.", "The response is on a k-mesh of 512 points, with a smearing of 0.1 eV.", "A metal's distant couplings converge slowly. In our test on 142 metals of up to 16 atoms, by the force theorem, a k-mesh 1.5 times as fine, with the couplings faded out by 36 Å, changed the mean-field temperature by a median 1%. It changed those stiffnesses and magnon speeds that we would give as values by a median 3%, and one in ten by over 14%, and it reversed the order's stability against small turns in 9 of the metals.", "The remaining notes are on the crystal's structure and ground state.", "The ground state leaves out spin–orbit coupling, which is strong on Ru, and can change or remove the moments, and with them the order and any gap."]}, "run_times": {"this_property": ["r²SCAN single point (20 atoms, 5×5×5 k-mesh, spin-polarised, light settings): 10 s on 4 vCPUs (AMD EPYC).", "r²SCAN single point with exchange couplings (20 atoms, 8×8×8 k-mesh, spin-polarised): 14 min on 8 vCPUs (Intel Xeon).", "UppASD, classical Heisenberg Monte Carlo temperature scan with the model's ground state and spin waves (7 spins and 6,825 couplings per cell, supercells of some thousands of spins): 5.2 min on 4 vCPUs (AMD EPYC).", "Together these used 2.3 vCPU-hours."]}}